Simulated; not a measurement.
{"formula": "Nb2CrRu", "space_group": "P4/mmm", "property": "Mössbauer parameters", "of": {"nucleus": "99Ru"}, "method": {"name": "r²SCAN", "program": "dft", "known_error": "In our tests its isomer shifts missed 11 measured ones by 0.06 mm/s on average, of a range of 1.9."}, "notes": ["The parameters are for atoms at rest. Velocities are for the γ ray of 89.4 keV. The coupling is eQVzz, for the excited level's tabulated quadrupole moment Q of +231 mb (Stone, IAEA, INDC(NDS)-0833, 2021).", "The isomer shift is against Ru metal, from the density at the nucleus by a straight line that is fitted to the measured shifts of 11 sites. Four of those are complex ions, which we calculated in salts of our own choice. We haven't compared this nucleus's calculated couplings with measured ones.", "The remaining notes are on the crystal's structure and ground state.", "r²SCAN puts the magnetic metals Cr, Fe and Co too low in energy beside many of their compounds, so one that has been made can seem unstable, most of all where that element is among its competing phases."], "values": {"sites": {"Ru": {"isomer_shift_mm_per_s": 0.05, "quadrupole_coupling_mm_per_s": -0.14, "Vzz_1e21_V_per_m2": -1.8, "asymmetry": 0, "Vzz_axis": "along c"}}}, "structure": {"cell": {"a": 3.114, "c": 6.268}, "sites": [["Nb", "2g", 0, 0, 0.2402], ["Cr", "1c", 0.5, 0.5, 0], ["Ru", "1d", 0.5, 0.5, 0.5]], "relaxed_in": "r²SCAN", "starting_structure": "a calculated one from the Alexandria database"}, "ground_state": {"method": "r²SCAN", "program": "dft", "energy_above_hull_meV_per_atom": 49, "magnetic_order": "none"}, "notes_on_the_results": {"notes": ["By Löwdin's projections, Ru's d orbitals hold 7.32 electrons, and dxy + dx²−y² − (dxz + dyz)/2 − dz² is +0.05, with z along the axis of Vzz. These counts move charge from anions to cations, so they compare only between sites with like neighbours, and to about 0.03 electron. A positive imbalance makes Vzz more positive, but uneven p orbitals, which aren't counted, often outweigh it."]}, "run_times": {"this_property": ["r²SCAN single point with electric field gradients (4 atoms, 16,250 k-points): 14 s on 16 vCPUs (AMD EPYC).", "r²SCAN single point with electric field gradients (4 atoms, 6,084 k-points): 23 s on 4 vCPUs (AMD EPYC).", "r²SCAN single point (4 atoms, 3,388 k-points): 20 s on 4 vCPUs (AMD EPYC).", "Together these used 6.6 vCPU-minutes."]}}